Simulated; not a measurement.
{"formula": "TiGa2", "space_group": "Cmmm", "property": "relaxed structure and formation energy", "method": {"name": "r²SCAN", "program": "dft", "known_error": "On alloys and other crystals with few anions or none in our tests, it missed measured formation enthalpies by 0.05 eV per atom and volumes by 1.5% on average. Its competing phases and elements may have used any of our builds. Put on one zero, their energies agreed within 0.13 meV per atom in nine of ten, but about one magnetic run in fifty ended in another state."}, "notes": ["A learned potential took the relaxation's first steps, and DFT finished it. No distortion of lower symmetry was looked for, except any that an order of spins or orbitals brings, so the crystal may be unstable against one.", "The hull is built from a list of measured and predicted phases of these elements, in the same method. Most of those were relaxed by a learned potential and then loosely by DFT, which in a few left the potential's cell as it was.", "In our tests the cohesive energies of 22 transition metals missed by 0.4 eV per atom on average, and a compound carries its elements' errors in proportion.", "The states at the Fermi level are averaged over about 0.1 eV.", "A label such as Ga1 counts that element's sites, in the structure's order.", "The formation energy is relative to ω-Ti (lower in r²SCAN than its usual form) and α-Ga."], "structure": {"cell": {"a": 3.851, "b": 12.133, "c": 3.961}, "sites": [["Ti", "4i", 0, 0.3479, 0], ["Ga", "2a", 0, 0, 0], ["Ga", "2c", 0.5, 0, 0.5], ["Ga", "4j", 0, 0.1773, 0.5]], "relaxed_in": "r²SCAN", "before_relaxation": {"source": "a calculated one from the Alexandria database", "space_group": "Cmmm", "cell": {"a": 3.883, "b": 12.268, "c": 3.984}, "sites": [["Ti", "4i", 0, 0.3482, 0], ["Ga", "2a", 0, 0, 0], ["Ga", "2c", 0.5, 0, 0.5], ["Ga", "4j", 0, 0.1773, 0.5]]}}, "values": {"formation_energy_eV_per_atom": -0.48, "energy_above_hull_meV_per_atom": 0, "cohesive_energy_eV_per_atom": 3.93, "band_gap_eV": 0.0, "states_at_fermi_level_per_eV_per_atom": 0.35, "unenhanced_sommerfeld_coefficient_mJ_per_K2_per_mol_of_atoms": 0.83, "density_g_per_cm3": 6.72, "volume_Å3_per_atom": 15.42, "magnetic_order": "none", "dimensions_of_bonding": 3, "is_polar": false, "nearest_neighbours_Å": {"Ga–Ga": 2.61, "Ti–Ga": 2.67}, "neighbours": {"Ti": "10 Ga at 2.67 to 2.86 Å and 2 Ti at 3.06 Å [cuboctahedron]", "Ga1": "4 Ti at 2.67 Å and 8 Ga (4 at 2.76 and 4 at 2.92 Å) [cuboctahedron]", "Ga2": "4 Ti at 2.71 Å and 8 Ga (4 at 2.76 and 4 at 2.89 Å) [cuboctahedron]", "Ga3": "6 Ga (2 at 2.61, 2 at 2.89 and 2 at 2.92 Å) and 6 Ti (4 at 2.78 and 2 at 2.86 Å) [cuboctahedron]"}, "lowest_mixture_of_other_formulas": [{"formula": "Ti2Ga3", "space_group": "P4/m", "share_of_atoms": 0.556, "formation_energy_eV_per_atom": -0.507, "structure_is_from": "the Materials Project"}, {"formula": "TiGa3", "space_group": "I4/mmm", "share_of_atoms": 0.444, "formation_energy_eV_per_atom": -0.397, "structure_is_from": "the Materials Project"}], "energy_above_that_mixture_meV_per_atom": -22}, "notes_on_the_results": {"notes": ["Another structure of this formula, one from the Materials Project in space group I4_1/amd, lies 3 meV per atom below the crystal, which counts as a tie, and has nearly the same volume.", "The relaxed crystal is itself among the listed phases, one built by analogy with a form of TiAl₂.", "No lower state came from starting with parallel or opposed spins."]}, "run_times": {"relaxation_and_ground_state": ["The learned potential PET-MAD, first guess at the structure, which DFT may not use (6 atoms): 9 s on 4 vCPUs (Intel Xeon).", "r²SCAN single point, 12 runs: from 6 s (6 atoms, 324 k-points, light settings) to 18 s (12 atoms, 200 k-points, spin-polarised, light settings) on 4 vCPUs (AMD EPYC), summing to 2.1 min.", "r²SCAN single point (12 atoms, 200 k-points, spin-polarised, light settings): 7 s on 16 vCPUs (AMD EPYC).", "r²SCAN relaxation (6 atoms, 400 k-points, 6 steps): 15 s on 4 vCPUs (AMD EPYC).", "r²SCAN relaxation (6 atoms, 972 k-points, 4 steps): 7 s on 16 vCPUs (AMD EPYC).", "r²SCAN single point with band energies (6 atoms, 480 k-points, bands at 375 k-points): 5 s on 16 vCPUs (AMD EPYC).", "Together these used 15 vCPU-minutes."]}}